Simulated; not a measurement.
{"formula": "TaCrMn", "space_group": "Imma", "property": "magnetic ground state among collinear orders", "method": {"name": "r²SCAN", "program": "dft", "known_error": "On metals of V to Ni other than oxides and halides in our tests, it told rightly whether a magnet has a net moment or is an antiferromagnet in 82 of 96, made strong magnets' net moments 14% too large on average, and gave moments to 13 of 22 that have no magnetic order. Its competing phases and elements may have used any of our builds. Put on one zero, their energies agreed within 0.13 meV per atom in nine of ten, but about one magnetic run in fifty ended in another state."}, "notes": ["The moments are spins alone, and a site's is that within a sphere whose radius is about 0.4 of its atom's shortest bond.", "The values with spin–orbit coupling rest on a further run, with no atom moved and the spins started along c. All the others leave it out.", "r²SCAN puts the magnetic metals Cr, Fe and Co too low in energy beside many of their compounds, so one that has been made can seem unstable, most of all where that element is among its competing phases.", "Plain r²SCAN's moments in the antiferromagnetic metals that we tested were about right where the measured ones are large, but 1 to 2 μB too high where those are about 2 μB or less. Plain r²SCAN also gives moments, small or large, to many metals that have no magnetic order."], "caution": "Some of these results are doubtful; see the notes after them.", "structure": {"cell": {"a": 4.811, "b": 4.978, "c": 6.856}, "sites": [["Ta", "4e", 0, 0.25, 0.6246], ["Cr", "4c", 0.25, 0.25, 0.25], ["Mn", "4a", 0, 0, 0]], "relaxed_in": "r²SCAN", "starting_structure": "a calculated one from the Alexandria database"}, "values": {"magnetic_order": "antiferromagnetic", "kind_of_order_is_decided_in_this_method": true, "net_moment_μB_per_formula_unit": 0.0, "site_moments_μB": {"Ta": [0.04, -0.04], "Cr": [1.0, -1.0, 0.0], "Mn": [2.15, -2.15]}, "with_spin_orbit": {"sizes_of_spin_moments_μB": {"Cr": {"from": 0.0, "to": 1.01}, "Mn": 2.14}}, "without_it_on_the_same_k_points": {"sizes_of_spin_moments_μB": {"Cr": {"from": 0.0, "to": 0.99}, "Mn": 2.15}}, "list_of_orders": [{"order": "the ground state's order (spins opposed in all of the Cr–Mn pairs at 2.44 Å, none of the Mn–Mn pairs at 2.48 Å, none of the Cr–Mn pairs at 4.17 Å and half of the Mn–Mn pairs at 4.19 Å)", "energy_meV_per_magnetic_atom": -5.3}, {"order": "parallel spins on Mn with Cr opposed (0.4 μB on Cr)", "energy_meV_per_magnetic_atom": 0}, {"order": "spins opposed in none of the Mn–Mn pairs at 2.48 Å and all at 4.19 Å (no moment on Cr)", "energy_meV_per_magnetic_atom": 10.1}, {"order": "spins opposed in all of the Cr–Cr pairs at 2.39 Å, half of the Cr–Mn pairs at 2.44 Å, all of the Mn–Mn pairs at 2.48 Å, half of the Cr–Mn pairs at 4.17 Å and all of the Mn–Mn pairs at 4.19 Å (1.3 μB on Cr)", "energy_meV_per_magnetic_atom": 96}]}, "ground_state": {"method": "r²SCAN", "program": "dft", "energy_above_hull_meV_per_atom": 90}, "notes_on_the_results": {"notes": ["By their coarse meshes of k-points, the list's energies can be several meV off.", "Spins are opposed in all of the Cr–Mn pairs at 2.44 Å and in none of the Mn–Mn pairs at 2.49 Å.", "This is the lowest state found from 18 collinear starts. The list's distances and energies, per magnetic atom, are from rougher runs with fewer k-points, on the structure relaxed from parallel spins. With the two compared states relaxed and with the full k-points, this state lies 7.5 meV per magnetic atom below the state whose large Mn spins are parallel. The list leaves out further states, from +54 up. The atoms that count as magnetic here are half of the Cr and all of the Mn.", "In its magnetic order, a distortion strains the crystal by up to 0.2%, which is averaged out in the structure that is given."]}}